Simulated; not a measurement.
{"property": "binding of a point defect to a dislocation", "host": "Si", "host_structure": "diamond-cubic", "dislocation": "90° Shockley partial", "burgers_vector": "1/6⟨112⟩, 2.22 Å long", "line": "⟨110⟩", "glide_plane": "{111}", "form": "glide set, with the single-period reconstruction, which in r²SCAN lies 0.06 eV/Å above the lowest form found", "defect": "Cr in place of Si", "series": ["Substitutes for Si, and its vacancy, at the 90° Shockley partial (single period) in Si, by defect", "Cr in place of Si at the dislocations of Si, by dislocation", "Substitutional Cr at the 90° Shockley partial (single period) in diamond-cubic elements, by host"], "definition": "The defect's energy in the perfect crystal less that at its best place found at the core, each over the same cell without it, so that a positive value means attraction. The defect is defined by the atoms added and removed, and may take any shape. The main value has the Fermi level at the middle of each method's own gap, and on each side the charge that HSE06 makes stable there, among those found. The cores' own bands keep their filling.", "cell": "A periodic cell of 576 atoms, 15.4 Å long along the line, has two straight dislocations of opposite sign, joined by a ribbon of intrinsic stacking fault. Each lies 19 Å from the nearest other, and the cell was strained to cancel its mean stress, except along the line. One dislocation takes the defect.", "method": "Plane-wave PAW DFT in our DFT code, at 0 K, with no vibrations or spin–orbit coupling. Every run has a cutoff of 330 eV (the middle of its fade, and below the program's default for many elements) and Gaussian smearing of 0.01 eV. r²SCAN relaxed the structures, at its own lattice. The values in HSE06 and a dielectric-dependent r²SCAN hybrid (8.5% exact exchange, which is 1/ε∞ in r²SCAN) are single points on those. Each supercell's energy follows our DFT code's search for lower electronic states, magnetic ones included. The reference is a perfect supercell of 576 atoms with the same length along the line. Forces are under 0.02 eV/Å, at the k-point (¼, ¼, ¼). Charged cells have Kumagai and Oba's correction, with r²SCAN's static permittivity (a mean of 11.7), and the two cells are aligned by the potential at the atoms farthest from the cores. A charge counts only where our own test finds its carriers bound to the defect, and not spread through the cell or along a core. A carrier that only a hybrid's own relaxation would trap is missed.", "search": "At the core the learned potential PET-OMat made 64 relaxations, from unlike sites and from random leaps. At each charge of the main search another learned potential relaxed 44 starts. DFT relaxed 15 structures: the lowest of those and some sites picked for their strain or bonding, and at other charges its own lowest and some with a bond opened. The perfect crystal was searched likewise, with 10 in DFT.", "known_errors": "This kind of calculation missed its small check against measurements. In Si, r²SCAN binds neutral O 44% and neutral B 90% more strongly than measured, and neutral Au 53% more weakly, though measurements average over sites. A weaker check of sites, mostly against images of nitride alloys, passed with 9 of 10: in eight cases in GaN, AlN and diamond (four from one experiment) r²SCAN puts the solute on the observed side of the core, as its size alone would, and in GaN it picks the dislocation that gathers more Al, but not the one that gathers more Mg. Binding energies in other hosts, and the charge levels, are unchecked. In 15 repeats, a cell with 1.8 times the atoms changed r²SCAN's binding by 0.025 eV (3%) on average, and by up to 0.08 eV (20%) for a charged dopant in GaAs. In 5, a longer line changed it by 0.016 eV (1%) on average. In 29 random cases, two searches from different seeds, one twice as wide and neither with exchanges of atoms, gave main values within 0.05 eV in 25. For a vacancy and an interstitial in SiC they differed by 0.6 and 0.7 eV (19 and 66%). In 6 cases the energy at some charge differed by over 0.1 eV, so the other charges and the levels are less sure. On 67 bindings in 14 semiconductors, r²SCAN in VASP differed by 0.024 eV (2%) on average, and at most by 0.18 eV (43%), for Cu in InP. That leaves out five in which VASP ended in another spin state, and those in which it gave no value. In 58 tests of r²SCAN, PBEsol and RPBE on small cells, these settings gave forces within 0.5% of those at 600 eV with the default cores.", "charge": {"at_the_core": -1, "in_the_perfect_crystal": 0}, "binding_energy_eV": {"r²SCAN": 1.14, "HSE06": 1.28, "dielectric-dependent r²SCAN hybrid": 1.2}, "agreement": "All find attraction. They span 0.14 eV, or 12% of their mean size.", "by_charge": {"+2": {"r²SCAN at the core": "leaves holes in a band", "r²SCAN in the perfect crystal": "leaves holes in a band"}, "0": {"r²SCAN at the core": "6 Si at 2.46–2.86 Å, 2.0 μB", "r²SCAN in the perfect crystal": "4 Si at 2.41–2.42 Å, 2.0 μB", "binding_eV": {"r²SCAN": 1.02, "HSE06": 1.13}}, "−1": {"r²SCAN at the core": "6 Si at 2.43–3.01 Å, 3.0 μB", "r²SCAN in the perfect crystal": "4 Si at 2.39–2.42 Å, 3.0 μB", "binding_eV": {"r²SCAN": 1.52, "HSE06": 1.58}}, "−2": {"r²SCAN at the core": "leaves electrons in a band", "r²SCAN in the perfect crystal": "leaves electrons in a band"}}, "charge_levels": {"about": "Transitions between the charges that count, in eV above the perfect crystal's valence edge, so with no shallow, hydrogen-like ones. HSE06 has only the charges that r²SCAN makes stable in or near its gap, at the core or in the crystal. The core's are given only within the window in which the clean core stays neutral, as judged by the clean array's bands and by opening a bond to trap two carriers.", "r²SCAN": {"crystal's_gap": 0.77, "in_the_perfect_crystal": {"0/−1": 0.77}, "window": [0.08, 0.59], "at_the_core": {"0/−1": 0.26}, "binding_eV_with_the_Fermi_level_at_the_window's_ends": [1.02, 1.34]}, "HSE06": {"crystal's_gap": 1.15, "in_the_perfect_crystal": {"0/−1": 0.88}, "window": [0.1, 0.98], "at_the_core": {"0/−1": 0.43}, "binding_eV_with_the_Fermi_level_at_the_window's_ends": [1.13, 1.58]}}, "by_place": {"about": "r²SCAN's binding at each unlike place that it relaxed, with the charge 0 there and in the perfect crystal. ", "columns": ["x from the core's middle (Å)", "y", "the clean site's volume (% over the crystal's)", "nearest atoms", "binding (eV)"], "rows": [[-0.5, -0.3, 0.0, "6 Si at 2.46–2.86 Å", 1.02], [0.7, -0.4, -1.2, "6 Si at 2.46–2.85 Å", 0.98], [-1.6, 0.1, 1.1, "5 Si at 2.27–2.72 Å", 0.85], [0.6, 3.4, 6.3, "4 Si at 2.43–2.51 Å", 0.24], [-8.3, 9.9, 0.0, "4 Si at 2.41–2.42 Å", 0.01, "between the dislocations"], [-0.4, -3.6, -6.1, "4 Si at 2.36–2.40 Å", -0.05]]}, "structures_in_r²SCAN": {"about": "Of the main states. Atoms are given in Å from the guest, with z along the line, and at the core y normal to {111}. The crystal's nearest neighbours are 2.36 Å apart. A Löwdin charge depends on its basis, and suits only a comparison of the two places.", "clean_core": {"period_ang": 3.85, "in_7.70_ang_of_line": {"rings_of_3_4_5_or_7_atoms": {"5": 2, "7": 6}, "atoms_without_their_four_usual_neighbours": {}}, "shortest_and_longest_bonds_ang": {"Si–Si": [2.31, 2.45]}, "least_and_greatest_bond_angle_deg": [97, 134]}, "at_the_core": {"ang_from_the_core's_middle": 0.6, "side": "level with its middle", "clean_site's_Voronoi_volume_percent_over_the_crystal's": 0.0, "clean_site's_neighbours": {"Si": 4}, "electron's_potential_energy_at_the_clean_site_over_the_far_atoms'_eV": -0.08, "nearest_atoms": "6 Si at 2.43–3.01 Å", "ang_off_its_site": 0.64, "host_atoms_that_moved_over_0.3_bonds": 0, "Lowdin_charge_e": 0.72, "moment_added_to_the_cell_muB": 3.0, "guest's_Hirshfeld_moment_muB": 3.1, "charge_correction_eV": 0.06, "atoms": ["Cr 0.00 0.00 0.00", "Si -1.22 0.57 -2.02", "Si -1.63 0.63 1.71", "Si 1.87 -0.21 -1.59", "Si -0.86 -2.32 0.08", "Si 2.70 0.66 0.45", "Si 1.66 -0.25 2.50", "Si -0.57 -0.25 3.54", "Si -1.09 2.97 -1.85", "Si 0.11 -3.29 -1.82", "Si -1.17 2.98 2.00", "Si 2.27 -2.51 -1.72", "Si 2.40 3.02 0.22", "Si 0.09 -3.38 1.95", "Si 2.21 -2.52 2.18", "Si -3.62 -0.04 -1.96", "Si -0.43 -0.22 -4.16"]}, "in_the_perfect_crystal": {"nearest_atoms": "4 Si at 2.41–2.42 Å", "ang_off_its_site": 0.0, "host_atoms_that_moved_over_0.3_bonds": 0, "Lowdin_charge_e": 0.72, "moment_added_to_the_cell_muB": 2.0, "guest's_Hirshfeld_moment_muB": 2.75, "relaxation_volume_from_the_cell's_pressure_ang3": 3.4, "atoms": ["Cr 0.00 0.00 0.00", "Si 1.14 -0.81 1.97", "Si 1.14 -0.81 -1.97", "Si 0.00 2.41 0.00", "Si -2.28 -0.81 0.00", "Si 0.00 0.00 3.86", "Si 0.00 0.00 -3.86", "Si -1.12 3.15 1.93", "Si -3.34 0.00 1.93", "Si -1.12 3.15 -1.93", "Si -3.34 0.00 -1.93", "Si 2.23 3.15 0.00", "Si 3.35 0.00 1.93", "Si -2.23 -3.16 0.00", "Si 3.35 0.00 -1.93", "Si 1.12 -3.16 1.93", "Si 1.12 -3.16 -1.93"]}}, "run_times": ["r²SCAN relaxation of the host alone in the dipole's cell, with a search for lower electronic states, in our DFT code (576 atoms): 340 s on 32 vCPUs (AMD EPYC).", "a search of a defect's sites and shapes, with the learned potential PET-OMat, 2 runs (576 atoms): 249 to 459 s each on 16 vCPUs (AMD EPYC).", "r²SCAN relaxation of the defect in the dipole's cell, with a search for lower electronic states, in our DFT code, 15 runs (576 atoms): 47 to 158 s each on one H100.", "relaxations with a learned potential, and not DFT, 8 runs (576 atoms): 4 to 20 s each on one shared H100.", "HSE06 single point of the defect in the dipole's cell, with a search for lower electronic states, in our DFT code, 2 runs (576 atoms): 67 to 145 s each on one H100.", "HSE06 single point of the host alone in the dipole's cell, with a search for lower electronic states, in our DFT code (576 atoms): 47 s on one H200.", "r²SCAN relaxation of carriers that the clean core traps, in the dipole's cell, with a search for lower electronic states, in our DFT code, 2 runs (576 atoms): 328 to 1,663 s each on 32 vCPUs (AMD EPYC).", "dielectric-dependent r²SCAN hybrid single point of the defect in the dipole's cell, with a search for lower electronic states, in our DFT code (576 atoms): 80 s on one H100.", "dielectric-dependent r²SCAN hybrid single point of the host alone in the dipole's cell, with a search for lower electronic states, in our DFT code (576 atoms): 59 s on one H200.", "r²SCAN relaxation of the host alone in the perfect supercell, with a search for lower electronic states, in our DFT code (576 atoms): 321 s on 32 vCPUs (AMD EPYC).", "r²SCAN relaxation of the defect in the perfect supercell, with a search for lower electronic states, in our DFT code, 10 runs (576 atoms): 45 to 142 s each on one H100.", "HSE06 single point of the defect in the perfect supercell, with a search for lower electronic states, in our DFT code, 2 runs (576 atoms): 64 to 73 s each on one H100.", "HSE06 single point of the host alone in the perfect supercell, with a search for lower electronic states, in our DFT code (576 atoms): 47 s on one H100.", "dielectric-dependent r²SCAN hybrid single point of the defect in the perfect supercell, with a search for lower electronic states, in our DFT code (576 atoms): 166 s on one H100.", "dielectric-dependent r²SCAN hybrid single point of the host alone in the perfect supercell, with a search for lower electronic states, in our DFT code (576 atoms): 56 s on one H200."]}